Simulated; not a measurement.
{"formula": "K2ZrSi3O9", "space_group": "P6_3/m", "property": "point defect", "of": {"defect": "K vacancy"}, "method": {"name": "DD-RSH-CAM supercell at one k-point, with the atoms held where r²SCAN left them after a search in PBEsol (or, for a state with two separate holes, where PBEsol+U then moved them), and corrected for its size", "program": "VASP 6.6.1, with our DFT code for the band gap and the permittivities, and pydefect 0.10.1 for the correction", "known_error": "This sort of defect wasn't checked systematically, but donors' levels deeper than 0.1 eV were 0.4 eV from measured ones on average, and anion vacancies' 0.2 eV. No level for a second hole on a separate O was checked against measurement."}, "notes": ["Charges from +1 to −1 were calculated, in a supercell of 90 atoms whose images lie 10.2 Å apart. There, at one mean-value k-point, away from Γ, VASP relaxed eight defect structures with PBEsol, and then, with r²SCAN, the best at each charge that the defect held. A relaxation stops, often at its first step in the second functional, once it is predicted to gain under 4 meV more in the first or 8 meV in the second, and that gain is counted. One that runs out of steps may have up to 50 meV left. The size correction (after Kumagai and Oba) uses a static permittivity of 8.8 to 9.4 by axis.", "VASP then ran DD-RSH-CAM on four of the defect's structures and on the perfect cell, with the atoms held. Those are the states that were stable in r²SCAN or might become so, and the hybrid hasn't tested any other charge. The valence-band top is the perfect cell's highest level, moved by r²SCAN's step from its k-point to the true top, and the gap of 9.1 eV is DD-RSH-CAM's by our DFT code. DD-RSH-CAM's share of exact exchange falls from 100% at short range to 37% at long range, which is the inverse of the crystal's electronic permittivity, and is half way between at 0.3 Å. Where a band edge is made of d levels whose shell isn't full, DD-RSH-CAM's gap can be far too wide: by 1 to 3 eV in the monoxides from MnO to NiO (Liu et al., 2020, J. Phys.: Condens. Matter 32, 015502). In our tests it is 0.7 eV too wide in TiO₂, whose shell is empty, and in LiCoO₂, whose cobalt has no moment, it is 6.5 eV where HSE06 gives 4.2.", "The remaining notes are on the crystal's structure and ground state.", "The gap in r²SCAN is typically 20 to 30% too narrow, by our tests."], "caution": "Some of these results are doubtful; see the notes after them.", "structure": {"cell": {"a": 6.927, "c": 10.242}, "sites": [["K", "4f", "1/3", "2/3", 0.0547], ["Zr", "2b", 0, 0, 0], ["Si", "6h", 0.3859, 0.1241, 0.25], ["O", "6h", 0.4841, 0.3949, 0.25], ["O", "12i", 0.0161, 0.7611, 0.6167]], "relaxed_in": "r²SCAN", "starting_structure": "a measured one from the Crystallography Open Database"}, "values": {"host_band_gap_eV": 9.13, "stable_charges": [1, 0, -1], "further_charges_may_be_stable": true, "transition_levels": [{"charges": "+1/0", "above_valence_band_eV": 2.21, "below_conduction_band_eV": 6.91}, {"charges": "0/-1", "above_valence_band_eV": 2.5, "below_conduction_band_eV": 6.62}]}, "ground_state": {"method": "r²SCAN", "program": "our DFT code", "energy_above_hull_meV_per_atom": 0, "magnetic_order": "none"}, "notes_on_the_results": {"notes": ["At a charge of +1, DD-RSH-CAM was also run on a state with two holes on separate O atoms and parallel spins, which PBEsol and r²SCAN seldom keep. For its structure, VASP relaxed the state at a charge of 0 in PBEsol with a Hubbard U of 7 eV on O's 2p shell. It then started a second hole on each of two likely O atoms nearby, in turn, and kept the lowest result. The atoms' moves as that hole settled were added to the structure that the hybrid has at 0, and the atoms were held there. No energy here includes the U. With its holes 4.2 Å apart, and 2.9 and 3.3 Å from the defect, it lies 0.33 eV below the search's own state at a charge of +1, and so is the one that counts. The search's state has no spin, and holds both holes in an O–O bond of 1.50 Å, a peroxide. The search may have missed a peroxide on another pair of O atoms that is lower than either state. That would put the second hole's level further above the valence-band top, and could leave the charge between the two levels unstable. The separate holes were calculated on no other pair of O atoms, nor with opposed spins, so a state with two holes may lie lower than any here. Nor was a third hole started on a further O, which might add a level.", "As the Fermi level rises through the gap, the defect's charge goes from +1 to 0, then −1. (+1/0) lies 2.21 eV above the valence-band top and 6.91 eV below the conduction-band bottom. (0/−1) lies 2.50 eV above the valence-band top and 6.62 eV below the conduction-band bottom.", "Counting from the valence-band top, the study from r²SCAN's energies, in HSE06's gap of 6.7 eV, has (0/−1) at 1.52 eV. That puts (0/−1) 5.16 eV below HSE06's conduction-band bottom. That study's energy at a charge of 0 isn't plain r²SCAN's, whose self-interaction tends to spread a carrier. The trapped hole's energy is taken from its orbital, as calculated in the same structure without that carrier.", "At a charge of −1, its 9 nearest O (at first 2.81 to 3.26 Å away) move about 0.1 Å outwards. At a charge of 0, with one unpaired electron and 82% of the atoms' spin on one O, its 9 nearest O (at first 2.81 to 3.26 Å away) move about 0.1 Å outwards. At a charge of +1, with two unpaired electrons and 85% of the atoms' spin on two O, its 9 nearest O (at first 2.81 to 3.26 Å away) move about 0.1 Å outwards.", "At a charge of +1, DD-RSH-CAM leaves a force of 1.6 eV/Å, net of any in the perfect cell, on an atom, so that state might gain up to some tenths of an eV by relaxing. With self-interaction taken out, the study in r²SCAN traps a hole 1.52 eV from the valence-band top, at a charge of 0. Methods can differ by half an eV or more on such a carrier, even on one structure.", "Except in the state with two separate holes, each charge's spin was chosen at a k-point that splits degenerate levels, and in PBEsol unless another came close there, so a higher one may be the true one.", "In the study in r²SCAN, the defect traps its first hole 0.56 eV more deeply than the perfect crystal does, and in the hybrid it binds its second 0.29 eV less deeply than its first. So the last hole at a charge of +1 may be bound hardly more deeply, if at all, than one that traps itself in the perfect crystal: it may belong or pass to the host, and that charge may not be stable."]}, "run_times": {"this_property": ["Our DFT code, r²SCAN DFPT permittivity and Born charges with their ground state (30 atoms, 48 k-points, further k-points of its own for the field's response): 18 s on 16 vCPUs (AMD EPYC).", "Our DFT code, RPA@r²SCAN dielectric matrix at one q-point with its ground state (30 atoms, 4 k-points, 1,775 empty bands, 150 eV screening cutoff): 75 s on 16 vCPUs (Intel Xeon).", "Our DFT code, DD-RSH-CAM single point (30 atoms, 18 k-points): 1.8 min on 16 vCPUs (Intel Xeon).", "Our DFT code, DD-RSH-CAM's screened stand-in single point with band energies (30 atoms, 18 k-points, bands at 1 k-point): 1.7 min on 16 vCPUs (Intel Xeon).", "Our DFT code, r²SCAN single point (30 atoms, 48 k-points): 14 s on 4 vCPUs (Intel Xeon 6975P-C).", "Our DFT code, HSE06 single point with band energies (30 atoms, 18 k-points, bands at 1 k-point): 97 s on 16 vCPUs (Intel Xeon).", "Our DFT code, r²SCAN single point with band energies (30 atoms, 75 k-points, bands at 4 k-points): 9 s on 16 vCPUs (Intel Xeon).", "Our DFT code, r²SCAN DFPT Γ-point phonons, permittivity and Born charges with their ground state (30 atoms, 48 k-points, further k-points of its own for the field's response): 2.6 min on 16 vCPUs (Intel Xeon).", "pydefect, finite-size charge corrections, 19 runs: 2 to 3 s each on 4 vCPUs, summing to 45 s.", "Its runs, timed or not, include those on the perfect crystal, and the semilocal search for the defect's structures."]}}